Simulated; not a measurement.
{"formula": "Cu2In2Se3S", "space_group": "C2", "property": "a calculation that gave no result", "of": {"calculation": "the dielectric response"}, "method": {"name": "the dielectric response, for the crystal as relaxed in r²SCAN", "program": "dft"}, "notes": ["The remaining notes are on the crystal's structure and ground state.", "r²SCAN puts Cu's and Ag's filled d levels too high, so such a compound's gap is typically 0.6 to 1.1 eV too narrow, and can close."], "structure": {"cell": {"a": 12.877, "b": 5.727, "c": 5.735, "beta": 116.41}, "sites": [["Cu", "4c", 0.1179, 0, 0.8516], ["In", "4c", 0.1237, 0.4809, 0.3778], ["Se", "2a", 0, 0.7673, 0], ["Se", "4c", 0.2502, 0.2363, 0.2174], ["S", "2b", 0, 0.215, 0.5]], "relaxed_in": "r²SCAN", "starting_structure": "a calculated one, made by putting other elements into a structure from the Materials Project or the Crystallography Open Database and relaxing it with the learned potential PET-OMat"}, "ground_state": {"method": "r²SCAN", "program": "dft", "energy_above_hull_meV_per_atom": 2, "magnetic_order": "none"}, "notes_on_the_results": {"notes": ["It was stopped before it finished."]}, "run_times": {"this_calculation": ["r²SCAN DFPT Γ-point phonons, permittivity and Born charges with their ground state (8 atoms, 200 k-points): 2.8 h on 32 vCPUs (Intel Xeon).", "r²SCAN DFPT permittivity and Born charges with their ground state, unfinished (8 atoms, 864 k-points): 5.0 h on 16 vCPUs (AMD EPYC).", "Together these used 169 vCPU-hours."]}}